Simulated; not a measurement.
{"formula": "ScMnCoGe2", "space_group": "I-4m2", "property": "magnetic ground state among collinear orders", "method": {"name": "r²SCAN", "program": "dft", "known_error": "On metals of V to Ni other than oxides and halides in our tests, it told rightly whether a magnet has a net moment or is an antiferromagnet in 82 of 96, made strong magnets' net moments 14% too large on average, and gave moments to 13 of 22 that have no magnetic order. Its competing phases and elements may have used any of our builds. Put on one zero, their energies agreed within 0.13 meV per atom in nine of ten, but about one magnetic run in fifty ended in another state."}, "notes": ["The moments are spins alone, and a site's is that within a sphere whose radius is about 0.4 of its atom's shortest bond.", "The polarisation is averaged over about 0.1 eV.", "Moments that are too large can reverse the polarisation's sign, as they do in iron.", "r²SCAN puts the magnetic metals Cr, Fe and Co too low in energy beside many of their compounds, so one that has been made can seem unstable, most of all where that element is among its competing phases.", "In our tests r²SCAN made most magnetic metals' net moments too large, a few by over half. A weak moment can be several times too large, and even a large one may not be real."], "caution": "Some of these results are doubtful; see the notes after them.", "structure": {"cell": {"a": 3.815, "c": 10.616}, "sites": [["Sc", "2a", 0, 0, 0], ["Mn", "2c", 0, 0.5, 0.25], ["Co", "2d", 0, 0.5, 0.75], ["Ge", "4e", 0, 0, 0.3868]], "relaxed_in": "r²SCAN", "starting_structure": "a calculated one from the Alexandria database"}, "values": {"magnetic_order": "ferromagnetic", "kind_of_order_is_decided_in_this_method": true, "net_moment_μB_per_formula_unit": 3.99, "magnetisation_T": 0.6, "site_moments_μB": {"Sc": -0.06, "Mn": 3.15, "Co": 1.06, "Ge": -0.06}, "spin_polarisation_at_fermi_level_percent": 36, "list_of_orders": [{"order": "parallel spins", "energy_meV_per_magnetic_atom": 0}, {"order": "spins opposed in half of the Co–Mn pairs at 2.70 Å and half at 5.31 Å (0.3 μB on Co)", "energy_meV_per_magnetic_atom": 24}, {"order": "spins opposed in 1/4 of the Co–Mn pairs at 2.70 Å and none at 5.31 Å", "energy_meV_per_magnetic_atom": 25}, {"order": "spins opposed in none of the Co–Mn pairs at 2.70 Å and all at 5.31 Å", "energy_meV_per_magnetic_atom": 36}, {"order": "spins opposed in all of the Co–Mn pairs at 2.70 Å and none at 5.31 Å (0.5 μB on Co)", "energy_meV_per_magnetic_atom": 45}]}, "ground_state": {"method": "r²SCAN", "program": "dft", "energy_above_hull_meV_per_atom": 55}, "notes_on_the_results": {"notes": ["By their coarse meshes of k-points, the list's energies can be several meV off.", "This is the lowest state found from ten collinear starts. The list's distances and energies, per Mn or Co atom, are from rougher runs with fewer k-points, on the structure relaxed from parallel spins. With the two compared states relaxed and with the full k-points, the best other state lies 13.6 meV per Mn or Co atom higher. The list leaves out further states, from +56 up."]}}